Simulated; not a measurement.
{"formula": "Cs2Ac2PuO6", "space_group": "C2/m", "property": "orbital make-up of the electronic states", "method": {"name": "r²SCAN+U (U = 1 eV on Pu), with Löwdin's projections of the states", "program": "dft", "known_error": "We haven't tested it with a U on an f shell, and without a U another choice of orbitals often changes a share by 10 to 60% of itself, and typically moves a centre by 0.1 eV, or by 0.3 for an early metal's d and 0.7 for a metal's p."}, "notes": ["The DFT code projects the states on free atoms' orbitals, made orthogonal by Löwdin's method, and our own script averages over energy, so counts and shares are approximate.", "A shell's centre is the mean energy of the middle 80% of its filled states, over all its element's atoms, and its marks are the means around their 10% and 90% points. Its count includes its share of the bonds, so a formally empty shell has one too.", "What a shell has below the lowest energy that is counted, as in the 2s bands of N, O and F, is left out, so its count can be short.", "Energies are from the valence-band top, and states are counted down to −12 eV, or −17 for Cs 5p. A shell may have gaps between its marks, so its centre is a mean and needn't be a level. Weight in a distant band can pull a mark far out, and the centre too.", "The U lowers the filled states of the shell that it acts on and raises the empty ones, so these figures depend on its size.", "In reality the 5f states of Pu are much changed by spin–orbit coupling and by correlation, which are left out, so their figures are only a rough guide.", "The shares of the highest filled and the lowest empty state are means over any states that are degenerate with them. Those within 0.3 eV can differ, since a flatter band nearby can outweigh that state.", "The rest of the states lies in shells that aren't named, such as most elements' outer s, or in no orbital, as between the atoms. Most metals' empty p shells aren't projected on, so their neighbours' counts and shares take in part of that weight.", "The empty d shell of Cs isn't projected on, so the other atoms' shares take in part of that weight.", "The d shells of Ac and Pu are wide enough to take in part of the neighbours' states, so their weight in the filled states can be too high.", "The f shell of Ac is empty in the free atom, so its count is mixed in from other states, and its weight in the filled states depends much on the projection.", "These states are calculated without spin–orbit coupling, which would split Cs 5p.", "The remaining notes are on the crystal's structure and ground state.", "With spin–orbit coupling a gap in r²SCAN+U is usually too narrow, so it needn't be nearer the real one than the gap without.", "r²SCAN+U can choose the wrong magnetic order, or give one to a crystal that really has none."], "caution": "The crystal's structure or ground state is in some doubt; see the notes after the results.", "structure": {"cell": {"a": 6.56, "b": 11.247, "c": 7.275, "beta": 105.86}, "sites": [["Cs", "4g", 0, 0.1654, 0], ["Ac", "4h", 0, 0.3346, 0.5], ["Pu", "2c", 0, 0, 0.5], ["O", "4i", 0.2424, 0, 0.3372], ["O", "8j", 0.1982, 0.1573, 0.6573]], "relaxed_in": "r²SCAN+U (U = 1 eV on Pu)", "starting_structure": "a calculated one from the Alexandria database"}, "values": {"filled_shells": {"Cs 5p": {"electrons_per_atom": 5.9, "centre_eV": -8.76, "lower_mark_eV": -9.4, "upper_mark_eV": -8.3}, "Ac 6d": {"electrons_per_atom": 1.1, "centre_eV": -2.58, "lower_mark_eV": -4.0, "upper_mark_eV": -1.5}, "Ac 5f": {"electrons_per_atom": 0.4, "centre_eV": -2.02, "lower_mark_eV": -4.0, "upper_mark_eV": -1.1}, "Pu 6d": {"electrons_per_atom": 1.4, "centre_eV": -2.8, "lower_mark_eV": -3.9, "upper_mark_eV": -1.7}, "Pu 5f": {"electrons_per_atom": 4.8, "centre_eV": -1.14, "lower_mark_eV": -2.6, "upper_mark_eV": -0.1}, "O 2p": {"electrons_per_atom": 4.8, "centre_eV": -2.14, "lower_mark_eV": -3.2, "upper_mark_eV": -1.2}}, "shares_within_0.3_eV_of_the_valence_band_top_percent": {"Pu 5f": 62, "O 2p": 31, "Ac 6d": 1, "Ac 5f": 1, "the rest": 4}, "shares_within_0.3_eV_of_the_conduction_band_bottom_percent": {"Pu 5f": 83, "O 2p": 9, "Ac 6d": 4, "Ac 5f": 1, "the rest": 4}, "shares_of_the_highest_filled_state_percent": {"Pu 5f": 49, "O 2p": 44, "Ac 5f": 2, "Ac 6d": 1, "the rest": 4}, "shares_of_the_lowest_empty_state_percent": {"Pu 5f": 82, "Ac 6d": 7, "O 2p": 7, "Ac 5f": 1, "the rest": 4}, "other_spins_edge_below_the_valence_band_top_eV": 1.05, "other_spins_edge_above_the_conduction_band_bottom_eV": 0.79, "top_and_bottom_have_opposite_spins": false}, "ground_state": {"method": "r²SCAN+U", "program": "dft", "energy_above_hull_meV_per_atom": 48, "magnetic_order": "ferromagnetic", "kind_of_order_is_decided_in_this_method": false}, "notes_on_the_results": {"notes": ["The highest energy at which Cs 5p holds most of the states is −8.18 eV, and the next band begins 4.55 eV above that.", "The remaining notes are on the crystal's structure and ground state.", "The ground state's moments on plutonium are the spins alone, without the orbital moments that spin–orbit coupling brings. The real moments on plutonium, and their order, may be quite different, or they may vanish.", "The magnetic order is undecided, since the lowest states are too close to rank with confidence.", "The electrons with a U may settle in several states, and this is the lowest that a search found in this cell."]}, "run_times": {"this_property": ["r²SCAN+U single point with density of states (11 atoms, 100 k-points, 800-point k-mesh for the density of states, spin-polarised): 90 s on 16 vCPUs (Intel Xeon)."]}}